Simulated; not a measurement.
{"formula": "Li2CdPb", "space_group": "Fm-3m", "property": "vacancy", "of": {"defect": "Cd vacancy", "charge": 0}, "method": {"name": "r²SCAN supercell, relaxed in a fixed cell", "program": "dft", "known_error": "In 25 pure metals the vacancy's energy was 0.3 eV from the measured one on average and up to 1.1 eV off; no alloy or metallic compound was checked, and of magnetic compounds only two oxides, whose O vacancies were 0.3 and 0.9 eV too high."}, "notes": ["It is in a supercell of 48 atoms that repeats every 9.6 Å.", "Its cell was run without spin, so no moment was looked for.", "In the compound the chemical potential of Cd is at most its element's, and wherever it is lower, the vacancy costs less by as much.", "The values leave out spin–orbit coupling."], "caution": "Some of these results are doubtful; see the notes after them.", "values": {"formation_energy_with_its_atom_put_in_its_element_eV": 0.5, "the_same_with_no_atom_moved_eV": 0.59, "element_as": "hcp Cd (space group P6_3/mmc)", "change_of_net_moment_muB": null}, "structure": {"cell": {"a": 6.798}, "sites": [["Li", "8c", 0.25, 0.25, 0.25], ["Cd", "4a", 0, 0, 0], ["Pb", "4b", 0.5, 0.5, 0.5]], "relaxed_in": "r²SCAN", "starting_structure": "a calculated one from the Materials Project"}, "ground_state": {"method": "r²SCAN", "program": "dft", "energy_above_hull_meV_per_atom": 11, "magnetic_order": "none"}, "notes_on_the_results": {"notes": ["The energy with no atom moved is rough, since it adds the gain by relaxing as found on the relaxation's coarser k-points.", "Relaxing moves the nearest atoms: 8 Li by 0.13 Å inwards; 6 Pb by 0.04 Å outwards.", "The final run's finer k-points raised the vacancy's energy by 0.49 eV, which is included. A learned potential (PET-OMat) gave DFT its first guess, and found no other low minimum by pushing the atoms around this vacancy.", "The remaining notes are on the crystal's structure and ground state.", "Spin–orbit coupling takes the ground state's density of states at the Fermi level from 0.30 to 0.24 per eV per atom."]}, "run_times": {"this_property": ["The learned potential PET-OMat, relaxations of a supercell with a vacancy (47 atoms, 1 defect position): 27 s on 16 vCPUs (AMD EPYC).", "r²SCAN relaxation in a fixed cell, 2 runs (18 k-points, 3 steps): 17 s (47 atoms) and 19 s (48 atoms) on 16 vCPUs (AMD EPYC).", "r²SCAN single point, 2 runs (4 atoms): 3 s (6×6×6 k-mesh) and 4 s (12×12×12 k-mesh) on 4 vCPUs (AMD EPYC).", "r²SCAN single point, 2 runs (47 atoms): 13 s (18 k-points) and 58 s (144 k-points) on 16 vCPUs (AMD EPYC).", "Together these used 36 vCPU-minutes.", "Its runs, timed or not, include those on the perfect crystal, but not any shared ones behind its element's energy."]}}